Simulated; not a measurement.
{"material": "amorphous SiO₂/largely crystalline HfO₂ with an oxide layer of 75% Sr and 25% V", "family": "dipole layers between amorphous silica and largely crystalline hafnia", "design": {"dopant": "V", "codopant": "Sr", "share": 75}, "added_cations_1e14_per_cm2": {"Sr": 5.44, "V": 1.81}, "method": "Learned potentials made this structure. NEP89 quenched the two films, and PET-MAD relaxed them, and then, with every mass set to 25 u, melted the middle of the stack at 5000 K, held it at 3200 K for 4.5 ps, cooled it to 1400 K in 9 ps and then to 100 K, and relaxed it. r²SCAN at 500 eV (PAW, Γ point, dipole correction) then relaxed it for up to 12 steps, towards 0.12 eV/Å. Atoms tagged 0 stayed where the potentials put them, and those tagged 2 moved as one body. The undoped stacks' and crystalline oxides' values were calculated beforehand in the DFT code, with the same PAW files. A threshold shift is the vacuum step of a blank, which is the same stack with a layer of HfO₂, less this stack's.", "check_against_measurements": "This method missed its check: for six elements, differences between mean shifts were 0.32 V off, where 0.25 was allowed and predicting no change gives 0.44. That supports a large change's direction, and not its size. The other quantities are unchecked. Measured with Sr alone, in other stacks: the most negative of five caps of unknown dose (Kirsch et al., Applied Physics Letters, 2008), whose shifts were 0.25 to 0.6 V in size (Sivasubramani et al., VLSI Symposium 2007). No measured shift was compared for V.", "limits": "There is no silicon channel, gate metal or fixed charge, and the layer was put at the interface by hand. The potentials have no explicit long-range electrostatics. PET-MAD's energies favour large dipoles more than r²SCAN's do, so it probably exaggerates differences between layers. The slab's free faces can set its gap. The melt's height is fixed by an assumed volume for each oxide, which the added thickness mostly repeats.", "note": "This is one small glass. Its step scatters from glass to glass by 0.6 to 1.2 V, depending on the layer, so only the mean of many is a prediction. A state's shares are as the DFT code divides it among the atoms, and another division would give other shares.", "zero_of_the_shifts": "The blank only adds HfO₂ to HfO₂, which should shift nothing, yet its vacuum step lies 0.26 ± 0.05 V from that of the stack with no layer, for an unknown cause. So the zero of these shifts is unsure by about that much, and those from the blank were mostly more negative than the measured ones.", "threshold_shift_of_all_cells_V": {"mean": -0.966, "standard_error": 0.083, "cells": 128, "mean_from_the_stack_with_no_layer": -0.702}, "r2SCAN": {"vacuum_step_hafnia_less_silica_eV": -0.099, "slab_gap_eV": 2.654, "highest_filled_state_shares": {"O": 0.95, "Si": 0.0, "Hf": 0.05, "Sr": 0.0, "V": 0.0}, "lowest_empty_state_shares": {"O": 0.27, "Si": 0.0, "Hf": 0.02, "Sr": 0.01, "V": 0.69}, "threshold_shift_V": -0.635, "largest_force_left_eV_per_angstrom": 0.08, "dopants": {"Sr": {"effective_coordination_number": 5.43, "oxygen_bond_angstrom": 2.548, "share_of_its_oxygens_on_Si": 0.3, "share_of_its_oxygens_on_Hf": 0.63}, "V": {"effective_coordination_number": 4.01, "oxygen_bond_angstrom": 1.737, "share_of_its_oxygens_on_Si": 0.0, "share_of_its_oxygens_on_Hf": 0.56}}, "Si_O_Si_bridges": 45, "oxygens_on_one_Si": 6, "O_O_bonds": 0}, "structure_from_the_learned_potentials": {"cell_angstrom": [10.5, 10.5, 29.0], "elements": "O O Si O O O O O O O Si O O O Si Si O O Si Si O O Si Si O O Si O Si Si O Si Si Si Si Si O Si Si O Si O Si O O O O O Si O O O O O O Si O O O O O O O Si O O Si O O O O O O Hf Hf Hf O O O Hf O O O O O Hf O O O Hf Hf Hf O O O Hf O O O O O Hf O O O O O O O Hf O O O O Hf O Hf O O Hf Hf O O O Hf O O O O O Hf O Hf Hf Hf Hf O Hf O O O Hf O Hf O O O O O Sr V O O Sr O O O Sr V Sr O Sr Sr", "tags": "1010001011010010111101101000001110001111111110101111000010000010000101112211222121112211111212222121121221212212111112122111222222211112111222211111111111111111111", "positions_angstrom": [[8.52, 8.575, 9.922], [10.096, 2.97, 5.93], [1.077, 9.82, 11.034], [10.276, 7.886, 8.054], [8.275, 9.634, 7.41], [0.673, 5.413, 7.172], [8.237, 4.722, 10.307], [6.567, 9.819, 5.265], [1.266, 6.491, 9.67], [1.225, 0.826, 11.636], [7.968, 6.648, 6.279], [5.54, 6.363, 12.677], [10.433, 0.871, 7.475], [6.603, 4.826, 8.271], [5.144, 7.199, 11.309], [10.237, 1.318, 5.92], [3.743, 4.479, 12.796], [9.96, 1.563, 13.503], [7.139, 1.006, 10.667], [2.067, 7.015, 11.031], [8.426, 7.992, 5.424], [3.751, 0.438, 10.245], [5.351, 4.744, 12.489], [3.906, 7.888, 7.829], [3.662, 6.629, 10.935], [9.047, 0.356, 5.296], [1.273, 0.52, 8.306], [5.052, 3.951, 6.45], [8.095, 9.594, 5.797], [8.754, 8.41, 8.362], [5.736, 4.368, 10.935], [4.858, 9.754, 10.17], [3.363, 1.903, 9.647], [2.573, 0.771, 5.766], [4.541, 2.48, 6.901], [5.128, 10.182, 5.931], [2.787, 7.995, 15.473], [0.28, 2.046, 12.247], [8.706, 9.053, 11.454], [6.233, 0.008, 9.733], [6.686, 5.172, 9.867], [5.097, 9.711, 17.994], [3.047, 3.047, 12.436], [3.288, 2.92, 10.867], [2.193, 8.669, 11.198], [2.347, 10.496, 7.202], [6.155, 3.894, 13.576], [4.578, 6.407, 7.681], [9.0, 3.308, 9.811], [10.039, 2.92, 11.026], [6.283, 6.718, 10.21], [7.909, 2.105, 9.73], [7.896, 7.128, 7.848], [5.435, 1.147, 6.612], [3.135, 2.264, 6.105], [9.962, 4.317, 6.893], [8.207, 0.1, 11.498], [4.354, 2.448, 8.507], [2.32, 7.533, 7.591], [6.473, 6.124, 5.922], [8.878, 5.3, 6.169], [1.109, 0.936, 5.085], [4.236, 8.621, 9.21], [0.96, 6.769, 8.066], [9.624, 3.639, 8.339], [4.681, 8.892, 6.816], [5.628, 5.337, 7.073], [1.879, 1.838, 9.004], [3.78, 10.468, 5.006], [10.299, 9.175, 11.766], [1.468, 3.098, 12.822], [0.852, 9.972, 9.437], [5.772, 5.71, 21.983], [7.027, 2.208, 23.564], [0.822, 2.204, 19.803], [5.764, 2.387, 19.821], [8.495, 5.713, 22.169], [5.773, 2.209, 21.982], [5.735, 0.46, 23.939], [5.695, 1.786, 13.712], [5.733, 7.465, 23.939], [7.56, 9.656, 19.513], [6.21, 0.019, 14.509], [1.055, 5.155, 16.763], [0.48, 3.961, 23.931], [9.611, 7.461, 22.457], [1.974, 0.46, 19.932], [4.424, 7.496, 20.411], [4.533, 3.889, 20.379], [5.928, 0.453, 16.481], [8.815, 0.422, 18.647], [7.029, 9.207, 23.564], [9.953, 0.566, 20.36], [3.247, 2.212, 22.178], [5.775, 9.206, 21.981], [9.61, 3.961, 22.456], [0.481, 0.46, 23.931], [3.581, 0.276, 16.155], [8.497, 9.21, 22.17], [5.036, 1.882, 18.02], [1.708, 7.288, 19.474], [4.359, 7.464, 22.469], [9.841, 7.549, 20.37], [8.177, 7.459, 23.987], [2.922, 3.961, 23.991], [4.192, 5.367, 18.066], [5.734, 3.963, 23.939], [1.653, 4.15, 19.547], [8.174, 3.961, 23.983], [1.772, 9.21, 23.564], [6.037, 2.25, 15.635], [0.48, 7.461, 23.931], [2.277, 9.392, 17.942], [2.275, 2.195, 18.0], [5.257, 5.762, 19.703], [4.712, 0.516, 20.245], [3.447, 0.545, 18.484], [0.523, 5.705, 21.975], [6.442, 7.2, 18.978], [1.773, 5.709, 23.563], [7.028, 5.711, 23.564], [9.616, 5.559, 18.438], [7.63, 1.998, 19.292], [6.693, 4.326, 18.994], [9.61, 0.462, 22.458], [3.245, 9.213, 22.178], [2.921, 0.462, 23.993], [3.246, 5.712, 22.177], [0.52, 2.209, 21.976], [8.176, 0.46, 23.986], [4.361, 0.462, 22.47], [10.003, 2.204, 18.24], [8.628, 3.768, 18.65], [0.874, 9.086, 19.78], [5.749, 8.982, 19.759], [4.361, 3.963, 22.467], [5.187, 8.821, 11.483], [2.622, 4.229, 17.663], [10.155, 9.452, 18.278], [0.522, 9.206, 21.976], [8.493, 2.21, 22.17], [1.774, 2.21, 23.563], [2.919, 7.461, 23.992], [0.491, 5.833, 19.895], [10.211, 4.912, 14.533], [8.214, 8.09, 12.603], [3.715, 1.916, 13.387], [8.49, 4.232, 16.598], [6.242, 1.678, 11.801], [1.803, 1.951, 15.281], [2.381, 9.43, 16.187], [9.743, 3.843, 20.363], [1.29, 6.392, 12.276], [8.949, 10.063, 14.524], [3.278, 3.912, 15.823], [0.984, 10.095, 15.497], [9.297, 6.881, 15.966], [5.815, 4.409, 16.327], [9.84, 5.315, 16.143], [9.418, 5.952, 12.48], [7.855, 0.085, 16.811], [2.215, 5.802, 14.488], [8.558, 7.681, 18.19]]}, "structure_after_r2SCAN": {"cell_angstrom": [10.5, 10.5, 29.0], "elements": "O O Si O O O O O O O Si O O O Si Si O O Si Si O O Si Si O O Si O Si Si O Si Si Si Si Si O Si Si O Si O Si O O O O O Si O O O O O O Si O O O O O O O Si O O Si O O O O O O Hf Hf Hf O O O Hf O O O O O Hf O O O Hf Hf Hf O O O Hf O O O O O Hf O O O O O O O Hf O O O O Hf O Hf O O Hf Hf O O O Hf O O O O O Hf O Hf Hf Hf Hf O Hf O O O Hf O Hf O O O O O Sr V O O Sr O O O Sr V Sr O Sr Sr", "tags": "1010001011010010111101101000001110001111111110101111000010000010000101112211222121112211111212222121121221212212111112122111222222211112111222211111111111111111111", "positions_angstrom": [[8.507, 8.56, 9.915], [10.096, 2.97, 5.93], [1.054, 9.842, 11.035], [10.276, 7.886, 8.054], [8.275, 9.634, 7.41], [0.673, 5.413, 7.172], [8.209, 4.744, 10.303], [6.567, 9.819, 5.265], [1.257, 6.501, 9.666], [1.201, 0.853, 11.607], [7.968, 6.648, 6.279], [5.498, 6.422, 12.642], [10.433, 0.871, 7.475], [6.603, 4.826, 8.271], [5.11, 7.248, 11.273], [10.237, 1.318, 5.92], [3.665, 4.57, 12.733], [9.928, 1.609, 13.458], [7.116, 1.035, 10.59], [2.026, 7.043, 11.033], [8.426, 7.992, 5.424], [3.735, 0.478, 10.258], [5.275, 4.811, 12.446], [3.906, 7.888, 7.829], [3.626, 6.674, 10.906], [9.047, 0.356, 5.296], [1.273, 0.52, 8.306], [5.052, 3.951, 6.45], [8.095, 9.594, 5.797], [8.754, 8.41, 8.362], [5.688, 4.42, 10.904], [4.834, 9.793, 10.149], [3.342, 1.936, 9.644], [2.573, 0.771, 5.766], [4.541, 2.48, 6.901], [5.128, 10.182, 5.931], [2.84, 8.116, 15.277], [0.244, 2.075, 12.192], [8.68, 9.087, 11.428], [6.203, 0.029, 9.67], [6.67, 5.207, 9.864], [4.932, 9.787, 17.776], [2.978, 3.131, 12.382], [3.246, 3.002, 10.813], [2.165, 8.694, 11.203], [2.347, 10.496, 7.202], [6.062, 3.953, 13.528], [4.578, 6.407, 7.681], [8.956, 3.334, 9.791], [9.992, 2.9, 10.969], [6.25, 6.757, 10.175], [7.864, 2.138, 9.649], [7.896, 7.128, 7.848], [5.435, 1.147, 6.612], [3.135, 2.264, 6.105], [9.962, 4.317, 6.893], [8.199, 0.138, 11.405], [4.354, 2.448, 8.507], [2.32, 7.533, 7.591], [6.473, 6.124, 5.922], [8.878, 5.3, 6.169], [1.109, 0.936, 5.085], [4.203, 8.661, 9.192], [0.96, 6.769, 8.066], [9.624, 3.639, 8.339], [4.681, 8.892, 6.816], [5.628, 5.337, 7.073], [1.871, 1.852, 8.977], [3.78, 10.468, 5.006], [10.268, 9.21, 11.763], [1.399, 3.16, 12.727], [0.844, 9.974, 9.431], [5.615, 5.83, 21.695], [6.87, 2.328, 23.276], [0.682, 2.291, 19.539], [5.616, 2.503, 19.548], [8.338, 5.832, 21.881], [5.616, 2.328, 21.694], [5.578, 0.579, 23.651], [5.613, 1.815, 13.6], [5.576, 7.585, 23.65], [7.445, 9.762, 19.256], [5.877, 0.003, 14.349], [1.072, 5.392, 16.758], [0.323, 4.08, 23.642], [9.454, 7.58, 22.169], [1.821, 0.542, 19.714], [4.3, 7.608, 20.123], [4.367, 4.006, 20.071], [5.811, 0.462, 16.289], [8.689, 0.504, 18.36], [6.872, 9.327, 23.276], [9.785, 0.684, 20.068], [3.09, 2.331, 21.89], [5.618, 9.325, 21.692], [9.452, 4.08, 22.168], [0.324, 0.58, 23.643], [3.419, 0.413, 15.97], [8.34, 9.329, 21.882], [4.831, 2.015, 17.774], [1.602, 7.4, 19.288], [4.202, 7.583, 22.18], [9.686, 7.644, 20.053], [8.019, 7.578, 23.699], [2.764, 4.08, 23.702], [4.138, 5.508, 17.79], [5.576, 4.082, 23.651], [1.518, 4.236, 19.371], [8.017, 4.08, 23.694], [1.615, 9.329, 23.276], [6.14, 2.244, 15.484], [0.322, 7.58, 23.643], [2.142, 9.473, 17.714], [2.096, 2.278, 17.824], [5.166, 5.891, 19.456], [4.573, 0.63, 19.984], [3.293, 0.64, 18.27], [0.366, 5.824, 21.686], [6.359, 7.315, 18.737], [1.616, 5.828, 23.275], [6.871, 5.83, 23.276], [9.491, 5.662, 18.099], [7.44, 2.069, 18.87], [6.577, 4.42, 18.777], [9.453, 0.581, 22.17], [3.088, 9.333, 21.89], [2.763, 0.581, 23.705], [3.088, 5.832, 21.889], [0.362, 2.328, 21.688], [8.019, 0.579, 23.698], [4.204, 0.581, 22.181], [9.868, 2.298, 17.938], [8.484, 3.837, 18.382], [0.726, 9.178, 19.526], [5.639, 9.085, 19.518], [4.204, 4.082, 22.179], [5.168, 8.865, 11.455], [2.577, 4.319, 17.551], [10.039, 9.544, 17.985], [0.365, 9.325, 21.688], [8.336, 2.329, 21.882], [1.617, 2.33, 23.274], [2.762, 7.58, 23.703], [0.365, 5.949, 19.606], [10.397, 4.728, 14.584], [8.169, 8.178, 12.612], [3.65, 1.99, 13.298], [8.385, 4.348, 16.347], [6.224, 1.716, 11.716], [1.503, 2.084, 15.217], [2.311, 9.522, 15.969], [9.568, 3.972, 20.066], [1.236, 6.441, 12.281], [8.997, 10.032, 14.423], [3.141, 3.926, 15.694], [0.886, 10.102, 15.253], [9.296, 6.896, 15.552], [5.7, 4.406, 16.132], [9.825, 5.379, 16.06], [9.392, 6.038, 12.76], [7.733, -0.035, 16.549], [2.227, 5.901, 14.482], [8.42, 7.808, 17.837]]}, "run_times": ["melt and quench of 2 cells with the learned potential PET-MAD, 64 runs (163 atoms): 2,560 to 5,248 s each on 4 vCPUs (AMD EPYC, Intel Xeon).", "r²SCAN relaxation, 128 runs (163 atoms): 107 to 1,574 s each on 16 vCPUs (AMD EPYC, Intel Xeon).", "HSE06 single point, 4 runs (163 atoms): 439 to 1,027 s each on 16 vCPUs (AMD EPYC, Intel Xeon)."]}